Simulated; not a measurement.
{"material": "amorphous B₄₉N₂₇Si₁₈C₆ at 2.467 g/cm³", "family": "covalent amorphous films", "design": {"base": "B", "second": "N", "second_percent": 27, "third": "C", "third_percent": 6, "fourth": "Si", "fourth_percent": 18, "packing": 86}, "nominal_atomic_percent": {"B": 49.0, "C": 6.0, "N": 27.0, "Si": 18.0}, "method": "One cell of this glass, which learned potentials quenched from the melt and DFT then relaxed. One cell's values scatter about the glass's. Springs hindered gas molecules from forming while it was hot, and where there is Si they also hinder any O from bonding to C or H. The density is an input. So fast a quench leaves far more dangling bonds than a real film has, and the composition may really crystallise or unmix. VASP then calculated the cells in r²SCAN+rVV10 at one k-point, without spin. A learned potential proposes how the ions follow a strain or a field, and directions in which it slides are pinned. That can leave one cell's modulus a fifth too high. The moduli are Voigt's averages, an upper bound. Neighbours are counted within 0.4 Å of the sum of their covalent radii but not across four-membered rings, and their means are over the atoms other than hydrogen. The mean bond length averages each kind of bond's median, and leaves out bonds to hydrogen. The formation energy is from the elements' crystals and molecules, with no correction. The electrons' responses are plain r²SCAN's. The spectrum is of independent electrons on a finer mesh, with the empty bands raised by HSE06's shift. The index is at 633 nm, from ε∞ in a finite field, with that spectrum's dispersion.", "check_against_measurements": {"summary": "Against measurements on deposited films, at their measured densities, this method's mean error, and its root-mean-square error in a change, were: Young's modulus 15% high and 31% (9 cases, and 4 with no value); index 31% high and 76% (10 cases, and 7 with no value); dielectric constant κ 4% low and 23% (13 cases, and 1 with no value). Over amorphous materials of all sorts, they were 1% high and 2% for 50 bond lengths, and 1% high and 13% for 53 coordination numbers. The index did no better than predicting no change. No formation energy or thermal conductivity was compared.", "properties": {"Young's modulus": {"bar": "missed, with an error in a change of 31%, against a bar of 22% and 143% for predicting no change", "least_change_taken_as_resolved": "37%"}, "dielectric constant κ": {"bar": "missed, with an error in a change of 23%, against a bar of 15% and 40% for predicting no change", "least_change_taken_as_resolved": "27%"}, "mean bond length": {"bar": "missed, with an error in a change of 2.7% among films, against a bar of 2% and 22% for predicting no change", "least_change_taken_as_resolved": "4%"}, "mean coordination number": {"bar": "missed, with an error in a change of 13% (15% among films), against a bar of 10% and 69% for predicting no change", "least_change_taken_as_resolved": "17%"}}, "failed": {"refractive index": "an error in a change of 76%, against a bar of 3.5% and 18% for predicting no change"}}, "atoms_in_the_cell": {"B": 49, "C": 6, "N": 27, "Si": 18}, "density_g_per_cm3": 2.467, "youngs_modulus_gpa": 241.839, "mean_coordination": 4.02, "mean_bond_length_angstrom": 1.732, "formation_energy_ev_per_atom": -0.309, "pressure_gpa": 0.144, "bulk_modulus_gpa": 162.868, "shear_modulus_gpa": 96.541, "failures": [], "structure_from_the_learned_potential": {"cubic_cell_side_angstrom": 10.0, "positions_angstrom": {"B": [[7.385, 4.83, 0.294], [6.143, 8.558, 4.895], [1.794, 0.679, 2.7], [5.706, 1.668, 1.709], [0.084, 0.386, 2.039], [3.471, 3.433, 8.683], [6.993, 2.157, 8.954], [4.507, 7.484, 6.524], [8.265, 8.468, 3.047], [1.349, 9.675, 7.411], [9.16, 4.188, 8.457], [1.788, 1.61, 0.204], [5.877, 3.153, 3.836], [1.49, 0.072, 0.993], [7.188, 3.353, 2.396], [3.268, 7.755, 8.586], [1.986, 8.821, 9.849], [6.509, 1.129, 0.292], [2.654, 4.339, 9.917], [9.636, 0.597, 5.737], [7.442, 7.474, 0.916], [6.92, 5.838, 7.023], [3.7, 0.884, 2.897], [9.708, 0.008, 8.392], [8.409, 9.271, 5.857], [0.613, 6.166, 8.302], [3.662, 7.802, 1.176], [2.667, 1.963, 1.769], [8.24, 2.762, 4.9], [8.478, 6.323, 9.584], [8.29, 3.779, 1.229], [4.375, 4.395, 9.876], [1.741, 3.191, 0.907], [0.075, 0.807, 0.193], [8.605, 0.612, 7.152], [3.244, 1.795, 9.162], [8.45, 0.305, 3.936], [1.893, 2.952, 9.181], [8.307, 4.0, 6.009], [7.53, 1.865, 7.403], [1.859, 3.463, 6.127], [0.269, 1.172, 7.243], [9.73, 6.883, 1.797], [6.864, 7.63, 7.232], [8.217, 9.032, 7.943], [9.957, 6.896, 4.251], [4.26, 2.324, 7.641], [7.944, 3.511, 9.395], [2.171, 0.999, 5.07]], "C": [[2.798, 0.111, 3.888], [8.977, 7.439, 0.528], [1.146, 0.327, 6.072], [7.566, 9.166, 4.56], [6.903, 6.197, 9.998], [2.489, 9.088, 8.3]], "N": [[3.362, 7.443, 5.59], [3.191, 4.621, 3.04], [5.601, 3.082, 2.348], [9.117, 1.534, 4.591], [9.313, 5.606, 8.688], [9.049, 9.763, 2.794], [2.815, 7.441, 0.022], [7.136, 8.274, 2.049], [4.294, 7.021, 7.958], [5.796, 7.998, 6.19], [4.856, 8.507, 0.866], [3.109, 7.471, 2.514], [5.014, 3.491, 4.899], [5.869, 4.941, 7.362], [2.62, 4.679, 5.847], [1.302, 6.395, 4.25], [0.78, 6.451, 6.927], [5.047, 0.655, 2.464], [0.888, 5.905, 1.603], [9.26, 7.278, 3.072], [6.942, 8.604, 8.497], [7.278, 2.844, 6.324], [8.379, 8.055, 6.776], [2.309, 2.475, 5.105], [8.071, 5.386, 6.23], [5.153, 8.471, 3.873], [7.297, 3.054, 3.786]], "Si": [[0.024, 8.731, 9.796], [5.59, 3.402, 6.587], [5.122, 2.539, 9.578], [9.232, 6.704, 6.079], [0.367, 2.131, 3.254], [2.198, 6.054, 2.833], [2.084, 6.292, 5.794], [5.627, 8.986, 2.33], [3.886, 3.69, 1.689], [0.178, 3.968, 1.818], [3.475, 8.344, 4.05], [0.614, 3.065, 7.625], [8.403, 1.86, 0.513], [1.747, 6.039, 9.94], [3.358, 3.814, 4.568], [3.995, 0.293, 8.175], [5.344, 5.769, 8.828], [5.748, 9.425, 9.485]]}}, "structure_relaxed_by_dft": {"cubic_cell_side_angstrom": 10.0, "positions_angstrom": {"B": [[7.323, 4.804, 0.284], [6.171, 8.547, 4.913], [1.769, 0.704, 2.685], [5.71, 1.666, 1.693], [9.873, 0.573, 1.933], [3.524, 3.263, 8.761], [7.029, 2.118, 8.896], [4.509, 7.495, 6.533], [8.279, 8.508, 2.993], [1.332, 9.685, 7.431], [9.147, 4.198, 8.451], [1.65, 1.61, 0.264], [5.888, 3.162, 3.809], [1.331, 0.004, 1.031], [7.18, 3.349, 2.369], [3.262, 7.783, 8.603], [1.939, 8.791, 9.876], [6.507, 1.108, 0.277], [2.648, 4.288, 9.908], [9.674, 0.643, 5.723], [7.434, 7.412, 0.959], [6.94, 5.861, 7.01], [3.674, 0.845, 2.84], [9.684, 0.0, 8.416], [8.352, 9.243, 5.905], [0.614, 6.197, 8.309], [3.67, 7.793, 1.191], [2.749, 1.891, 1.596], [8.238, 2.767, 4.874], [8.477, 6.311, 9.552], [8.277, 3.796, 1.21], [4.375, 4.41, 9.883], [1.716, 3.214, 0.918], [0.013, 0.75, 0.109], [8.631, 0.587, 7.115], [3.282, 1.653, 9.765], [8.355, 0.35, 3.885], [1.946, 2.863, 9.183], [8.333, 4.046, 5.894], [7.56, 1.844, 7.336], [1.917, 3.456, 6.163], [0.232, 1.17, 7.277], [9.775, 6.914, 1.788], [6.853, 7.604, 7.245], [8.212, 9.0, 7.987], [9.987, 6.962, 4.242], [4.411, 2.325, 7.599], [7.909, 3.514, 9.364], [2.193, 1.014, 5.044]], "C": [[2.788, 0.103, 3.869], [8.959, 7.391, 0.549], [1.149, 0.339, 6.044], [7.6, 9.188, 4.59], [6.897, 6.203, 9.995], [2.451, 9.106, 8.341]], "N": [[3.37, 7.458, 5.594], [3.191, 4.621, 3.057], [5.576, 3.069, 2.336], [9.127, 1.513, 4.572], [9.311, 5.615, 8.655], [8.87, 9.881, 2.683], [2.802, 7.442, 0.044], [7.119, 8.212, 2.084], [4.276, 7.033, 7.962], [5.812, 7.995, 6.207], [4.857, 8.502, 0.878], [3.141, 7.457, 2.534], [5.071, 3.576, 4.868], [5.898, 4.952, 7.343], [2.66, 4.689, 5.891], [1.305, 6.394, 4.265], [0.792, 6.489, 6.926], [5.053, 0.665, 2.466], [0.909, 5.912, 1.602], [9.353, 7.405, 3.049], [6.935, 8.604, 8.51], [7.332, 2.84, 6.259], [8.37, 8.047, 6.791], [2.416, 2.474, 5.165], [8.092, 5.41, 6.194], [5.179, 8.489, 3.893], [7.307, 3.009, 3.741]], "Si": [[0.014, 8.593, 9.708], [5.641, 3.418, 6.543], [5.19, 2.569, 9.579], [9.261, 6.717, 6.065], [0.352, 2.094, 3.225], [2.211, 6.055, 2.849], [2.101, 6.296, 5.812], [5.64, 8.989, 2.335], [3.853, 3.703, 1.677], [0.161, 3.982, 1.812], [3.494, 8.356, 4.06], [0.642, 3.051, 7.641], [8.396, 1.879, 0.514], [1.76, 6.012, 9.924], [3.4, 3.838, 4.596], [3.915, 0.412, 8.357], [5.33, 5.764, 8.801], [5.703, 9.414, 9.489]]}}, "run_times": ["melt and quenches on learned NEPs in LAMMPS, and an anneal on PET-MAD-S 1.6, 6 runs (100 atoms): 6,175 to 6,387 s each on 4 vCPUs (AMD EPYC).", "r²SCAN+rVV10 relaxation in VASP, 6 runs (100 atoms): 437 to 1,070 s each on 16 vCPUs (AMD EPYC, Intel Xeon).", "r²SCAN response to a field in VASP, with no result: 64 s on 16 vCPUs (AMD EPYC).", "r²SCAN+rVV10 elastic constants in VASP, 6 runs (100 atoms): 476 to 1,314 s each on 16 vCPUs (AMD EPYC, Intel Xeon).", "HSE06 levels in VASP, 4 runs (100 atoms): 56 to 113 s each on 16 vCPUs (AMD EPYC).", "r²SCAN optical spectrum in VASP, 4 runs (100 atoms): 206 to 463 s each on 16 vCPUs (AMD EPYC, Intel Xeon).", "r²SCAN response to a field in VASP, 3 runs (100 atoms): 968 to 1,512 s each on 16 vCPUs (AMD EPYC).", "r²SCAN+rVV10 force constants in VASP, 3 runs (100 atoms): 589 to 650 s each on 16 vCPUs (AMD EPYC, Intel Xeon)."]}